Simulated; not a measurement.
{"formula": "CaZnNiF6", "space_group": "P4_2nm", "property": "electronic permittivity and Born charges", "method": {"name": "HSE06 perturbation theory, with the ions held, on the structure from r²SCAN+U (U = 2.4 eV on Ni), in its magnetic order and averaged over that order's domains", "program": "dft", "known_error": "In our tests of HSE06 on 15 magnetic insulators, beside four in which it gave no value or didn't finish, the electronic permittivity was typically 6% from the measured one, and no crystal's mean error was much over 10%, except in two compounds of Eu, whose values were 20 and 51% too high."}, "notes": ["The indices and the reflectance, at normal incidence, hold well below the gap and above the vibrations, and the polarisability is by Clausius and Mossotti's relation. A single permittivity is a mean over directions, and the single index and the reflectance follow from the mean electronic permittivity. The principal indices are listed lowest first, and the birefringence is their spread.", "Tensors have x along a and y in the plane of a and b, and a Born tensor is that of the atom at its site's listed position, with a row for each direction of the field. An element's sites are numbered in the structure's order.", "The structure's stability wasn't tested in HSE06.", "The remaining notes are on the crystal's structure and ground state.", "In our tests on five chlorides and bromides, the gap in r²SCAN with a U was up to 1.5 eV too narrow. We have tested no fluoride, whose gap may be several eV too narrow.", "r²SCAN+U can choose the wrong magnetic order, or give one to a crystal that really has none."], "caution": "The crystal's structure or ground state is in some doubt; see the notes after the results.", "structure": {"cell": {"a": 4.864, "c": 9.665}, "sites": [["Ca", "2a", 0, 0, 0], ["Zn", "2a", 0, 0, 0.3324], ["Ni", "2a", 0, 0, 0.6677], ["F", "4c", 0.1794, 0.1794, 0.5018], ["F", "4c", 0.205, 0.205, 0.8188], ["F", "4c", 0.2072, 0.2072, 0.1799]], "relaxed_in": "r²SCAN+U (U = 2.4 eV on Ni)", "starting_structure": "a calculated one from the Alexandria database"}, "values": {"electronic_permittivity": 2.21, "refractive_index": 1.49, "principal_refractive_indices": [1.478, 1.478, 1.507], "birefringence": 0.03, "reflectance_below_the_gap": 0.038, "electronic_polarisability_Å3_per_formula_unit": 7.86, "electronic_permittivity_tensor": [[2.18, 0, 0], [0, 2.18, 0], [0, 0, 2.27]], "born_charges_e": [{"site": "Ca", "mean": 2.38, "tensor": [[2.3, -0.14, 0], [-0.14, 2.3, 0], [0, 0, 2.52]]}, {"site": "Zn", "mean": 2.3, "tensor": [[2.24, -0.12, 0], [-0.12, 2.24, 0], [0, 0, 2.41]]}, {"site": "Ni", "mean": 2.13, "tensor": [[2.07, -0.14, 0], [-0.14, 2.07, 0], [0, 0, 2.24]]}, {"site": "F1", "mean": -1.13, "tensor": [[-1.06, -0.35, 0.03], [-0.35, -1.06, 0.03], [0.04, 0.04, -1.29]]}, {"site": "F2", "mean": -1.13, "tensor": [[-1.11, -0.42, -0.09], [-0.42, -1.11, -0.09], [-0.08, -0.08, -1.17]]}, {"site": "F3", "mean": -1.14, "tensor": [[-1.14, -0.45, 0.07], [-0.45, -1.14, 0.07], [0.05, 0.05, -1.12]]}]}, "ground_state": {"method": "r²SCAN+U", "program": "dft", "energy_above_hull_meV_per_atom": 45, "magnetic_order": "antiferromagnetic", "kind_of_order_is_decided_in_this_method": false}, "notes_on_the_results": {"notes": ["The remaining notes are on the crystal's structure and ground state.", "The magnetic order is undecided, since the lowest states are too close to rank with confidence.", "The gap depends on the order: in r²SCAN+U and on the same k-points, another state, with a net moment of 2.0 μB per formula unit, has a gap that is 0.20 eV narrower."]}, "run_times": {"this_property": ["HSE06 single point (36 atoms, 12 k-points, spin-polarised): 55 s on 16 vCPUs (AMD EPYC).", "HSE06 DFPT permittivity and Born charges with their ground state (36 atoms, 12 k-points, further k-points of its own for the field's response, spin-polarised): 7.4 min on 32 vCPUs (AMD EPYC).", "Together these used 4.2 vCPU-hours."]}}